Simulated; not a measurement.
{"formula": "FeGeO3", "space_group": "C2/c", "property": "Bader charges", "method": {"name": "r²SCAN+U (U = 2.5 eV on Fe), with Bader's analysis of the density", "program": "our DFT code", "known_error": "In our tests on over 100 crystals, our DFT code's and VASP's mean charges of an element differed by 0.01 e in the median, and by about 0.3 e at most, in perchlorates, where our DFT code's match a calculation with all the electrons."}, "notes": ["A Bader charge is not an oxidation state: in a salt it's usually smaller, and in an alloy it also counts how the atoms share the space.", "Our own script averages the atoms' charges, and gives any maximum of the density on a bond between two like atoms of a non-metal or metalloid to those atoms.", "The remaining notes are on the crystal's structure and ground state.", "In our tests on oxides, the gap in r²SCAN with a U missed measured ones by 0.5 eV on average, and was about as often too wide as too narrow.", "r²SCAN+U can choose the wrong magnetic order, or give one to a crystal that really has none."], "structure": {"cell": {"a": 9.823, "b": 9.163, "c": 5.211, "beta": 101.79}, "sites": [["Fe", "4e", 0, 0.0914, 0.25], ["Fe", "4e", 0, 0.7294, 0.25], ["Ge", "8f", 0.1994, 0.4078, 0.2834], ["O", "8f", 0.1159, 0.2596, 0.1186], ["O", "8f", 0.1195, 0.09, 0.6415], ["O", "8f", 0.1413, 0.4346, 0.5851]], "relaxed_in": "r²SCAN+U (U = 2.5 eV on Fe)", "starting_structure": "a measured one from the Crystallography Open Database"}, "values": {"mean_charges_e": {"Fe": 1.51, "Ge": 2.45, "O": -1.32}, "mean_basin_volumes_Å3": {"Fe": 9.6, "Ge": 7.9, "O": 13.3}}, "ground_state": {"method": "r²SCAN+U", "program": "our DFT code", "energy_above_hull_meV_per_atom": 8, "magnetic_order": "antiferromagnetic"}, "run_times": {"this_property": ["Our DFT code, r²SCAN+U single point with Bader charges (40 atoms, 90 k-points, spin-polarised): 56 s on 16 vCPUs (AMD EPYC)."]}}